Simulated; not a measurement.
{"formula": "Li2V(CO3)(PO4)", "space_group": "P2_1", "property": "magnetic ground state among collinear orders", "method": {"name": "r²SCAN+U (U = 1 eV on V)", "program": "dft", "known_error": "On oxides and halides with a U in our tests, it told rightly whether a magnet has a net moment or is an antiferromagnet in 158 of 184, missed measured ordered moments by 0.3 μB on average, and gave an order to 10 of 11 that really have none. Its competing phases and elements may have used any of our builds. Put on one zero, their energies agreed within 0.13 meV per atom in nine of ten, but about one magnetic run in fifty ended in another state."}, "notes": ["The moments are spins alone, and a site's is that within a sphere whose radius is about 0.4 of its atom's shortest bond.", "In our tests on oxides, the gap in r²SCAN with a U missed measured ones by 0.5 eV on average, and was about as often too wide as too narrow."], "caution": "Some of these results are doubtful; see the notes after them.", "values": {"magnetic_order": "ferromagnetic", "kind_of_order_is_decided_in_this_method": false, "net_moment_μB_per_formula_unit": 2.0, "magnetisation_T": 0.18, "site_moments_μB": {"V": 1.53}, "list_of_orders": [{"order": "spins opposed in half of the V–V pairs at 4.90 Å, all at 4.99 Å and half at 6.38 Å", "energy_meV_per_magnetic_atom": -0.2}, {"order": "spins opposed in none of the V–V pairs at 4.90 Å, all at 4.99 Å and all at 6.38 Å", "energy_meV_per_magnetic_atom": -0.1}, {"order": "spins opposed in none of the V–V pairs at 4.90 Å, all at 4.99 Å and none at 6.38 Å", "energy_meV_per_magnetic_atom": 0.0}, {"order": "parallel spins", "energy_meV_per_magnetic_atom": 0}, {"order": "spins opposed in all of the V–V pairs at 4.90 Å, all at 4.99 Å and all at 6.38 Å", "energy_meV_per_magnetic_atom": 0.1}]}, "structure": {"cell": {"a": 4.987, "b": 6.343, "c": 8.32, "beta": 95.89}, "sites": [["Li", "2a", 0.2015, 0, 0.1017], ["Li", "2a", 0.2712, 0.284, 0.7258], ["V", "2a", 0.202, 0.4853, 0.3226], ["C", "2a", 0.3285, 0.4952, 0.0458], ["P", "2a", 0.2695, 0.9894, 0.4161], ["O", "2a", 0.0763, 0.4836, 0.0712], ["O", "2a", 0.1346, 0.0094, 0.5711], ["O", "2a", 0.1533, 0.806, 0.3068], ["O", "2a", 0.2089, 0.1812, 0.303], ["O", "2a", 0.4135, 0.4687, 0.9108], ["O", "2a", 0.4257, 0.4576, 0.5449], ["O", "2a", 0.4906, 0.5298, 0.177]], "relaxed_in": "r²SCAN+U (U = 1 eV on V)", "starting_structure": "a calculated one from the Materials Project"}, "ground_state": {"method": "r²SCAN+U", "program": "dft", "energy_above_hull_meV_per_atom": 25}, "notes_on_the_results": {"notes": ["By their coarse meshes of k-points, the list's energies can be several meV off.", "The lowest orders that were compared lie within 1 meV per magnetic atom of each other, so in this method the crystal would order only below about 10 K, if at all, unless other pairs of spins couple more strongly.", "The magnetic order is undecided, since the lowest states are too close to rank with confidence. One of them has opposed spins and no net moment, and the values are for another.", "No state is clearly lower than this one, of those found from 11 collinear starts. The list's distances and energies, per V, are from rougher runs with fewer k-points, on the structure relaxed from parallel spins. With the full k-points, and relaxed only where that promised a gain, the best other state lies 0.2 meV per V lower. That is so slight that parallel spins are shown by convention. The gap depends on the order: in r²SCAN+U and on the same k-points, another state, with opposed spins and no net moment, has a gap that is 0.13 eV wider. The list leaves out further states, from 0.0 up.", "The electrons with a U may settle in several states, and this is the lowest that a search found in this cell."]}}